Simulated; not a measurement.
{"formula": "Cu4O(PO4)2", "space_group": "Pnma", "property": "magnetic ground state among collinear orders", "method": {"name": "r²SCAN+U (U = 3 eV on Cu)", "program": "dft", "known_error": "It can choose the wrong order, or give one to a crystal that really has none, and on three antiferromagnets of divalent Cu in our tests, r²SCAN with a U made the strongest coupling 1.3 to 1.9 times the measured one. Its competing phases and elements may have used one too. Put on one zero, their energies agreed within 0.13 meV per atom in nine of ten, but about one magnetic run in fifty ended in another state."}, "notes": ["The moments are spins alone, and a site's is that within a sphere whose radius is about 0.4 of its atom's shortest bond.", "A label such as Cu1 counts that element's sites, in the structure's order.", "In our tests on ten oxides and oxychlorides of divalent Cu, the gap in r²SCAN with a U missed measured ones by 0.4 eV on average, and was from 1.0 too narrow to 0.4 too wide."], "caution": "Some of these results are doubtful; see the notes after them.", "structure": {"cell": {"a": 8.101, "b": 6.241, "c": 13.505}, "sites": [["Cu", "4c", 0.0698, 0.25, 0.0847], ["Cu", "4c", 0.3574, 0.25, 0.9435], ["Cu", "8d", 0.1451, 0.0055, 0.6562], ["P", "4c", 0.1566, 0.25, 0.4192], ["P", "4c", 0.4976, 0.25, 0.658], ["O", "4c", 0.092, 0.25, 0.5282], ["O", "4c", 0.0978, 0.25, 0.7433], ["O", "4c", 0.1206, 0.25, 0.9286], ["O", "4c", 0.3015, 0.25, 0.0882], ["O", "4c", 0.3413, 0.25, 0.4201], ["O", "8d", 0.0926, 0.0454, 0.366], ["O", "8d", 0.1104, 0.548, 0.153]], "relaxed_in": "r²SCAN+U (U = 3 eV on Cu)", "starting_structure": "a calculated one from the Materials Project"}, "values": {"magnetic_order": "ferrimagnetic", "kind_of_order_is_decided_in_this_method": false, "net_moment_μB_per_formula_unit": 1.0, "magnetisation_T": 0.068, "site_moments_μB": {"Cu1": [0.73, -0.73], "Cu2": 0.73, "Cu3": [0.71, -0.71], "O1": 0.06, "O3": [0.06, 0.02], "O4": [0.16, -0.03], "O6": [0.08, -0.04], "O7": [0.07, -0.07, 0.0]}, "list_of_orders": [{"order": "spins opposed in half of the Cu1–Cu3 pairs at 2.96 Å, all of the Cu1–Cu2 pairs at 3.01 Å and all of the Cu3–Cu3 pairs at 4.84 Å", "energy_meV_per_magnetic_atom": -8.6}, {"order": "spins opposed in half of the Cu1–Cu3 pairs at 2.96 Å, all of the Cu1–Cu2 pairs at 3.01 Å and none of the Cu3–Cu3 pairs at 4.84 Å", "energy_meV_per_magnetic_atom": -8.6}, {"order": "spins opposed in half of the Cu1–Cu3 pairs at 2.96 Å, all of the Cu1–Cu2 pairs at 3.01 Å and half of the Cu3–Cu3 pairs at 4.84 Å", "energy_meV_per_magnetic_atom": -8.6}, {"order": "the ground state's order (spins opposed in half of the Cu1–Cu3 pairs at 2.96 Å, half of the Cu1–Cu2 pairs at 3.01 Å and all of the Cu3–Cu3 pairs at 4.84 Å)", "energy_meV_per_magnetic_atom": -8.5}, {"order": "spins opposed in all of the Cu1–Cu3 pairs at 2.96 Å, none of the Cu1–Cu2 pairs at 3.01 Å and all of the Cu3–Cu3 pairs at 4.84 Å", "energy_meV_per_magnetic_atom": -5.5}, {"order": "parallel spins", "energy_meV_per_magnetic_atom": 0}]}, "ground_state": {"method": "r²SCAN+U", "program": "dft", "energy_above_hull_meV_per_atom": 3}, "notes_on_the_results": {"notes": ["By their coarse meshes of k-points, the list's energies can be several meV off.", "The magnetic order is undecided, since the lowest states are too close to rank with confidence. One of them has opposed spins and no net moment, and the values are for another. Spins are opposed in half of the Cu1–Cu3 pairs at 2.97 Å and in half of the Cu1–Cu2 pairs at 3.01 Å.", "This is the lowest state found from 86 collinear starts. The list's distances and energies, per Cu, are from rougher runs with fewer k-points, on the structure relaxed from parallel spins. With the two compared states relaxed and with the full k-points, this state lies 9.3 meV per Cu below parallel spins. The gap depends on the order: in r²SCAN+U and on the same k-points, another state, with opposed spins and no net moment, has a gap that is 0.07 eV wider. The list leaves out further states, from −7.7 up.", "In its magnetic order, a distortion shifts atoms by up to 0.02 Å, which is averaged out in the structure that is given. Before that averaging, Cu2 has 5 O at 1.93 to 2.17 Å.", "The electrons with a U may settle in several states, and this is the lowest that a search found in this cell."]}}